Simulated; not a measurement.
{"formula": "RuPdPt14", "space_group": "P4/mmm", "property": "Bader charges", "method": {"name": "r²SCAN, with Bader's analysis of the density", "program": "our DFT code", "known_error": "In our tests on over 100 crystals, our DFT code's and VASP's mean charges of an element differed by 0.01 e in the median, and by about 0.3 e at most, in perchlorates, where our DFT code's match a calculation with all the electrons."}, "notes": ["Sites are numbered by element in the order of the structure's list, and are given only where an element's atoms differ by 0.05 e or more.", "A Bader charge is not an oxidation state: in a salt it's usually smaller, and in an alloy it also counts how the atoms share the space.", "Our own script averages the atoms' charges, and gives any maximum of the density on a bond between two like atoms of a non-metal or metalloid to those atoms.", "Electrons between the atoms, as in an electride, count as an atom's unless the density has a maximum there.", "The values leave out spin–orbit coupling.", "The remaining notes are on the crystal's structure and ground state.", "The magnetic orders were compared without spin–orbit coupling, which is strong on Ru, and can change which is lowest.", "r²SCAN can give a metal moments that are too large, or that the real one lacks, and can choose the wrong order."], "structure": {"cell": {"a": 5.561, "c": 7.857}, "sites": [["Ru", "1a", 0, 0, 0], ["Pd", "1c", 0.5, 0.5, 0], ["Pt", "1b", 0, 0, 0.5], ["Pt", "1d", 0.5, 0.5, 0.5], ["Pt", "2e", 0, 0.5, 0.5], ["Pt", "2f", 0, 0.5, 0], ["Pt", "8r", 0.2482, 0.2482, 0.2464]], "relaxed_in": "r²SCAN", "starting_structure": "a calculated one from the Alexandria database"}, "values": {"mean_charges_e": {"Ru": 0.6, "Pd": 0.18, "Pt": -0.06}, "charges_of_unlike_sites_e": {"Pt1": 0.01, "Pt2": -0.05, "Pt3": -0.02, "Pt4": -0.1, "Pt5": -0.06}, "mean_basin_volumes_Å3": {"Ru": 13.1, "Pd": 13.4, "Pt": 15.5}}, "ground_state": {"method": "r²SCAN", "program": "our DFT code", "energy_above_hull_meV_per_atom": 4, "magnetic_order": "antiferromagnetic"}, "run_times": {"this_property": ["Our DFT code, r²SCAN single point with Bader charges (32 atoms, 320 k-points, spin-polarised): 95 s on 16 vCPUs (AMD EPYC)."]}}